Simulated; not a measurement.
{"formula": "CsHg2PuBr8", "space_group": "P-1", "property": "refractive index and optical absorption", "method": {"name": "r²SCAN+rVV10 by independent particles, moved to HSE06's gap, without excitons, local fields, phonons or spin–orbit coupling", "program": "dft", "known_error": "We have no test on magnets, and in our tests on 54 other crystals with direct gaps over 1.2 eV, it missed the refractive index measured below the gap by 3% on average."}, "notes": ["Spin–orbit coupling, which is left out, splits a partly filled f shell, and may change the gap and this spectrum markedly.", "The onsets share the error of HSE06's gap. We have no test on such magnets, and in our tests on four magnetic dioxides of actinides HSE06 missed the measured gap by 0.3 eV on average.", "Coordinates of k are in the reciprocal axes of the conventional cell.", "The remaining notes are on the crystal's structure and ground state.", "A partly filled 5f shell has several states in r²SCAN, and a calculation can end in one that is up to 0.1 eV per atom above the lowest, with another gap and another ranking of the magnetic orders.", "r²SCAN puts the filled 5f levels of plutonium too high and the empty ones too low, so the real gap may be much wider than r²SCAN's, as it was by 1.5 to 2 eV in our tests of three dioxides.", "With spin–orbit coupling a gap in r²SCAN+rVV10 is usually too narrow, so it needn't be nearer the real one than the gap without.", "r²SCAN+rVV10 can choose the wrong magnetic order, or give one to a crystal that really has none."], "caution": "Some of these results are doubtful; see the notes after them.", "structure": {"cell": {"a": 6.671, "b": 7.114, "c": 9.564, "alpha": 76.45, "beta": 77.73, "gamma": 81.75}, "sites": [["Cs", "1a", 0, 0, 0], ["Hg", "2i", 0.4833, 0.5435, 0.2083], ["Pu", "1g", 0, 0.5, 0.5], ["Br", "2i", 0.0815, 0.5223, 0.7819], ["Br", "2i", 0.1903, 0.8392, 0.3403], ["Br", "2i", 0.3929, 0.2753, 0.4402], ["Br", "2i", 0.5378, 0.7665, 0.9561]], "relaxed_in": "r²SCAN+rVV10", "starting_structure": "a calculated one from the Alexandria database"}, "values": {"refractive_index_at_long_wavelengths": 1.87, "electronic_permittivity": 3.51, "refractive_index_at_589_nm": 1.92, "refractive_index_at_589_nm_by_polarisation": {"at 38° from b": 1.85, "at 35° from a": 1.9, "at 43° from c": 2.01}, "birefringence_at_long_wavelengths": 0.147, "birefringence_at_589_nm": 0.162, "abbe_number": 24, "onset_of_direct_absorption_at_1_per_μm_eV": 3.46, "onset_above_band_gap_eV": 0.64, "onset_of_direct_absorption_at_10_per_μm_eV": 4.89, "direct_absorption_at_589_nm_per_μm": 0, "efficiency_of_an_ideal_solar_cell_0.5_μm_thick_by_direct_absorption_percent": 2.2}, "ground_state": {"method": "r²SCAN+rVV10", "program": "dft", "energy_above_hull_meV_per_atom": 61, "magnetic_order": "ferromagnetic", "kind_of_order_is_decided_in_this_method": false}, "notes_on_the_results": {"notes": ["Every transition is moved up by 1.73 eV, which makes the least direct gap 2.82 eV, as in HSE06. That is also its band gap.", "The transition across r²SCAN+rVV10's least direct gap, at a point near k = (0.18, 0.07, 0.08), is forbidden or nearly so: its Kane energy 2|p|²/m is under 0.01 eV. The first transition at that point whose mean Kane energy is 1 eV or more lies 2.30 eV higher.", "Direct absorption that is under 1 per μm, but can still matter in a thick piece, begins at the least direct gap of 2.82 eV.", "Some polarisation reaches 1 per μm at 3.14 eV, and at 4.23 eV all of them do, a spread of 1.09 eV. The first polarisation lies at 49° from c and the last at 22° from a, 75° apart. In between, the strongest absorption falls back to 1.1 per μm, at 4.05 eV.", "Up to 10 eV, the mean ε₂, smoothed by 0.1 eV, has peaks of 0.27 at 3.7 eV, 2.5 at 5.4 eV, 4.2 at 7.4 eV and 3.5 at 9.1 eV.", "Sunlight (AM1.5G) offers 3.0 mA/cm² above the band gap of 2.82 eV, of which a film 500 nm thick on a mirror, with no reflection at its front, absorbs 1.0. With only the radiative loss of a perfect absorber with that gap, a film's efficiency would be 2.2%. That is as uncertain as the absorption near the edge.", "The shift exceeds the gap that it corrects, so the strength of the absorption near the edge is uncertain. Where that absorption is strong, the index is uncertain too, even at long wavelengths. In a magnet one shift for all transitions is crude, and those within an ion's own shell, which colour many such crystals, are missing. With Pu, spin–orbit coupling could lower the edge by anything from almost nothing to about 1.2 eV, and no value from this spectrum is corrected for that. If p, d or f levels of Hg and Pu form a band edge, spin–orbit coupling mixes them, which can brighten a weak or forbidden transition, though not one that parity forbids, and can shrink the spread between polarisations. r²SCAN+rVV10 misplaces the f levels of Pu, so the transitions from or to them are unreliable.", "The remaining notes are on the crystal's structure and ground state.", "The crystal's relaxation moved far from the starting structure.", "The crystal's strongest bonds, judged by their lengths, formed layers before its relaxation, and now form a three-dimensional network.", "The ground state's moments on plutonium are the spins alone, without the orbital moments that spin–orbit coupling brings. The real moments on plutonium, and their order, may be quite different, or they may vanish.", "The magnetic order is undecided, since the lowest states are too close to rank with confidence."]}, "run_times": {"this_property": ["HSE06 single point with band energies, 2 runs (12 atoms, 18 k-points, bands at 7 k-points, spin-polarised): 4.8 to 12 min each on 16 vCPUs.", "PBEsol+U single point, 2 runs (12 atoms, 8 k-points, spin-polarised): 28 to 99 s each on 4 vCPUs (Intel Xeon).", "PBEsol+U search for the lowest filling of the orbitals (12 atoms, 8 k-points, spin-polarised, light settings): 2.1 min on 4 vCPUs (Intel Xeon).", "r²SCAN+rVV10 single point with independent-particle optics, 2 runs (12 atoms, 96 k-points, spin-polarised): 3.3 min (1 k-point for the optics, 33 empty bands) and 10 min (85 empty bands, k·p interpolation between the k-points) on 16 vCPUs (AMD EPYC).", "Together these used 8.5 vCPU-hours."]}}